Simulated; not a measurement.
{"formula": "CuFe2(PO4)3", "space_group": "C2/c", "property": "magnetic ground state among collinear orders", "method": {"name": "r²SCAN+U (U = 3 eV on Cu and 2.5 eV on Fe)", "program": "dft", "known_error": "On oxides and halides with a U in our tests, it told rightly whether a magnet has a net moment or is an antiferromagnet in 158 of 184, missed measured ordered moments by 0.3 μB on average, and gave an order to 10 of 11 that really have none. Its competing phases and elements may have used any of our builds. Put on one zero, their energies agreed within 0.13 meV per atom in nine of ten, but about one magnetic run in fifty ended in another state."}, "notes": ["The moments are spins alone, and a site's is that within a sphere whose radius is about 0.4 of its atom's shortest bond.", "A label such as O2 counts that element's sites, in the structure's order.", "The polarisation is averaged over about 0.1 eV.", "Moments that are too large can reverse the polarisation's sign, as they do in iron.", "With a U, an order of the d orbitals can distort a crystal far more than it really does."], "caution": "Some of these results are doubtful; see the notes after them.", "structure": {"cell": {"a": 14.239, "b": 8.524, "c": 8.719, "beta": 125.34}, "sites": [["Cu", "4c", 0.25, 0.25, 0], ["Fe", "8f", 0.1068, 0.2484, 0.1469], ["P", "4e", 0, 0.9539, 0.25], ["P", "8f", 0.15, 0.4049, 0.5357], ["O", "8f", 0.035, 0.3582, 0.4984], ["O", "8f", 0.0558, 0.0535, 0.179], ["O", "8f", 0.0961, 0.1504, 0.9114], ["O", "8f", 0.1608, 0.3531, 0.3809], ["O", "8f", 0.1713, 0.4156, 0.0573], ["O", "8f", 0.236, 0.3283, 0.7291]], "relaxed_in": "r²SCAN+U (U = 3 eV on Cu and 2.5 eV on Fe)", "starting_structure": "a calculated one from the Materials Project"}, "values": {"magnetic_order": "ferrimagnetic", "kind_of_order_is_decided_in_this_method": true, "net_moment_μB_per_formula_unit": 8.1, "magnetisation_T": 0.44, "site_moments_μB": {"Cu": -0.78, "Fe": 3.88, "O2": 0.08, "O4": 0.05}, "spin_polarisation_at_fermi_level_percent": 59, "list_of_orders": [{"order": "the ground state's order (spins opposed in all of the Cu–Fe pairs at 2.97 Å, none of the Fe–Fe pairs at 4.34 Å and all of the Cu–Fe pairs at 4.94 Å)", "energy_meV_per_magnetic_atom": -11.1}, {"order": "spins opposed in half of the Cu–Fe pairs at 2.97 Å, none of the Fe–Fe pairs at 4.34 Å and half of the Cu–Fe pairs at 4.94 Å", "energy_meV_per_magnetic_atom": -5.7}, {"order": "spins opposed in none of the Cu–Fe pairs at 2.97 Å, none of the Fe–Fe pairs at 4.34 Å and all of the Cu–Fe pairs at 4.94 Å", "energy_meV_per_magnetic_atom": -0.8}, {"order": "parallel spins", "energy_meV_per_magnetic_atom": 0}]}, "ground_state": {"method": "r²SCAN+U", "program": "dft", "energy_above_hull_meV_per_atom": 82}, "notes_on_the_results": {"notes": ["By their coarse meshes of k-points, the list's energies can be several meV off.", "The crystal's relaxation began in space group R-3c with 36 atoms in the primitive cell, and didn't keep that symmetry.", "Spins are opposed in all of the Cu–Fe pairs at 2.97 Å.", "This is the lowest state found from 19 collinear starts. The list's distances and energies, per Cu or Fe atom, are from rougher runs with fewer k-points, on the structure relaxed from parallel spins. With the two compared states relaxed and with the full k-points, this state lies 11.9 meV per Cu or Fe atom below parallel spins. The list leaves out further states, from +0.8 up.", "The electrons with a U may settle in several states, and this is the lowest that a search found in this cell. The orbitals with a U have less symmetry than the starting structure, and the atoms were free to follow. A run that starts from free atoms' orbitals, with high parallel spins, ends instead in another metallic state. That lies 13 meV per atom above the lowest state that a search of the orbitals finds, with both on a starting guess that a learned potential had relaxed and DFT hadn't.", "The ground state's Fermi level lies about 0.4 eV below a gap of about 1.4 eV, with 2 holes between them for every 36 atoms. It isn't a half-metal: the minority spin has a gap of 2.46 eV, but the Fermi level lies 0.05 eV below it.", "The crystal comes out as a metal with its U, which suits insulators: a U favours moments, and an order of charges or orbitals that would open a gap can be missed."]}}